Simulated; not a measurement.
{"formula": "NbVB4", "space_group": "P6/mmm", "property": "Bader charges", "method": {"name": "r²SCAN, with Bader's analysis of the density", "program": "our DFT code", "known_error": "In our tests on over 100 crystals, our DFT code's and VASP's mean charges of an element differed by 0.01 e in the median, and by about 0.3 e at most, in perchlorates, where our DFT code's match a calculation with all the electrons."}, "notes": ["A Bader charge is not an oxidation state: in a salt it's usually smaller, and in an alloy it also counts how the atoms share the space.", "Our own script averages the atoms' charges, and gives any maximum of the density on a bond between two like atoms of a non-metal or metalloid to those atoms.", "Electrons between the atoms, as in an electride, count as an atom's unless the density has a maximum there."], "structure": {"cell": {"a": 3.05, "c": 6.332}, "sites": [["Nb", "1a", 0, 0, 0], ["V", "1b", 0, 0, 0.5], ["B", "4h", "1/3", "2/3", 0.2649]], "relaxed_in": "r²SCAN", "starting_structure": "a calculated one from the Materials Project"}, "values": {"mean_charges_e": {"Nb": 1.4, "V": 1.31, "B": -0.68}, "mean_basin_volumes_Å3": {"Nb": 11.2, "V": 8.1, "B": 7.9}}, "ground_state": {"method": "r²SCAN", "program": "our DFT code", "energy_above_hull_meV_per_atom": 15, "magnetic_order": "none"}, "run_times": {"this_property": ["Our DFT code, r²SCAN single point with Bader charges (6 atoms, 2,048 k-points): 6 s on 4 vCPUs (AMD EPYC)."]}}